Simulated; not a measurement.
{"subject": "A step of wet etching: the Si–N bond of Si(NH₂)₂F–NHSiH₃, attacked in water by HF₂⁻, with 3 further water molecules", "context": "The cluster is a free molecule that stands for one site of silicon nitride, with no lattice to hold it. The etchant is met in buffered and dilute HF. Clusters and etchants are crossed systematically, so this needn't be a workable etch, and one step's rate isn't a film's etch rate.", "cluster_smiles": "N[Si:1](N)(F)[NH:2][SiH3]", "etchant_smiles": "[F-:3].F", "numbered_atoms": "1 is the centre, 2 leaves it, and 3 or an atom like it attacks. Protons on N, O, S and halogens are free to move, so the names are of the starting forms.", "total_charge": -1, "method": {"search": "A learned potential (OrbMol-v2), with a correction for the solvent that we fitted to DFT, searched at random for the complexes, intermediates and saddles, with protons passing directly or by way of the other molecules. It kept only paths on which the named etchant breaks the named bond, though a water may bind the centre too, and which leave the cluster's other bonds whole. So an attack by another of the molecules, on another bond or on a capping group may be faster. Most of that search ran on a quicker network that we taught to copy the potential, which then refined the lowest. All structures are closed shells, so no path by way of radicals, or of the solid's own electrons and holes, was searched.", "structures_and_vibrations": "B3LYP-D4 in PySCF, in a C-PCM continuum of water with SMD's radii (but at least 2 Å for metals), then converged the lowest candidates, followed each saddle downhill to both its ends by relaxations in short steps, and gave the vibrations, by differences of its forces. Its basis is def2-SVP on H to F, and def2-TZVP on heavier atoms without the main groups' f functions, with diffuse functions on N, chalcogens and halogens. Every structure, vibration and energy here is from DFT or beyond. ", "energies": "Final energies are single points by PySCF, in the def2-TZVPD basis with density fitting, in SMD's continuum of water at 25 °C, with SMD18's radii for Br and I and at least 2 Å for each metal. Elements past Kr have def2's scalar-relativistic core potentials, and there is no other relativity, no spin–orbit coupling and no counterpoise correction. The second continuum is C-PCM, with 1.2 times the van der Waals radii (1.32 Å for H, and at least 2.4 Å for metals) and no surface tensions. The values in a vacuum are on the same structures. There most ions with two or more negative charges don't bind their last electrons, which only the basis holds in. CCSD(T) is a composite estimate of its basis limit in a vacuum, with ωB97M-V's solvation energy added: Hartree–Fock in quadruple zeta, MP2's correlation extrapolated from triple and quadruple zeta (both by PySCF), and Psi4's DLPNO-CCSD(T) less its local MP2 in triple zeta, with its normal cut-offs, but for a tight one on pairs and looser ones on triples. The bases are jun-cc-pV(n+d)Z for H, B to F and Al to Cl, cc-pwCVnZ for the d block, and aug-cc-pwCVnZ less its highest diffuse shell for the heavier p block, with core potentials from Cu on. The d block's outer cores and the heavier p block's d shells are correlated, and other cores are frozen. On 14 small reactions of ours, the local approximation was 0.014 eV (0.6% of their mean size) from canonical CCSD(T) on average, and at most 0.04 eV (3%), and bound every complex a little too weakly.", "charges_and_bond_orders": "Charges, Wiberg's bond orders (both in intrinsic atomic orbitals) and frontier levels are ωB97M-V's in SMD. Atoms are numbered by their lines in that point's own structure, and angles are in degrees.", "free_energies": "A free energy adds to each method's energy the zero-point and thermal terms of a rigid rotor and harmonic oscillator, with Grimme's free-rotor entropy for soft modes, at 1 mol/L. Each state is the lowest arrangement that was found for it, with no symmetry number or entropy of conformers, so values are for one bond. Changes of conformer and of hydrogen bonds, the moves of protons away from an intermediate's centre or within the reactants' and products' complexes, and a metal's uptake of water are all taken to be fast.", "barriers_and_rates": "The barrier is the largest rise in free energy along the path, from the separate reactants, their complex, or any intermediate that is reached before that rise's top. B3LYP-D4, with estimated thermal terms, judges which minima off the path are so reached. But where such a minimum seemed deep enough to raise the barrier, and its way in lay within about 30 kJ/mol of that top, ωB97M-V at 25 °C settles it for all methods. Every method's barrier is along the path that is lowest by ωB97M-V, which needn't be its own lowest. Rates are Eyring's, with no tunnelling or recrossing. The continuum is that of pure water at 25 °C at every temperature, which is a rough stand-in for a hot or concentrated bath, and its own entropy is counted in the energy. Bringing molecules together costs a gas's entropy here, so a barrier from the separate reactants probably grows too fast with temperature, by roughly 15 kJ/mol in 100 K, and these rates give no reliable activation energy."}, "known_errors": "These calculations missed their check against measurements, in every method. On 31 measured rates of molecules in water, ωB97M-V's barriers are 13 kJ/mol (17%) off on average, which is over a hundredfold in rate. It orders 49 of 53 clearly different pairs of molecules' rates rightly, but its differences are about as far off as the measured ones are large. Against 19 etch rates of Si, Ge and their compounds, each taken as one site's barrier, it's 27 kJ/mol (30%) off, and orders only 16 of 21 clear pairs rightly, so it doesn't predict selectivities. Its 22 activation energies are 30 kJ/mol (51%) too low on average. No molecule tested an oxidation, fluoride's attack on Si, or any bond of Si or Ge but Si–O, and nothing tested HfO₂, ZrO₂, a low-k film or any III–V compound but AlN. For Si–N bonds, ωB97M-V's barriers are 38 kJ/mol (40%) too low on average against six etch rates of silicon nitride, and they wrongly make it faster than silica in dilute HF. In our own tests, three new searches in place of the one, with an earlier and less thorough way of following them up, moved 102 barriers by 4 kJ/mol (6%) on average, 13 of them by over 10, and by at most 26. Converging and vibrating the structures again in a triple-zeta basis on every atom moved 21 smaller cases' barriers by 1.2 kJ/mol (1.4%) on average, and by at most 4. The forces leave out the grid's response. Adding it, on a finer grid, moved 34 structures' free energies by 0.3 kJ/mol on average (0.4% of a typical barrier), and by at most 3.", "separate_reactants": {"about": "The zero of every level is the cluster alone at 1 mol/L, and the etchant together with its waters at 1 mol/L, each in the continuum. The etchant's waters are arranged as in a further search, for forms with fewer hydrogen bonds, whose softer vibrations lower the free energy. ", "cluster": {"centre": "Si2", "centre's_charge": 1.85, "centre's_neighbours": [{"atoms": "Si2–N5", "group": "NH(Si), which leaves", "length_ang": 1.715, "bond_order": 0.76, "charge": -1.21, "hydrogen_bonds_accepted": 0}, {"atoms": "Si2–N1", "group": "NH₂", "length_ang": 1.704, "bond_order": 0.82, "charge": -1.06, "hydrogen_bonds_accepted": 0, "angle_from_the_leaving_atom": 121}, {"atoms": "Si2–N3", "group": "NH₂", "length_ang": 1.691, "bond_order": 0.86, "charge": -1.05, "hydrogen_bonds_accepted": 0, "angle_from_the_leaving_atom": 106}, {"atoms": "Si2–F4", "group": "F", "length_ang": 1.635, "bond_order": 0.59, "charge": -0.6, "hydrogen_bonds_accepted": 0, "angle_from_the_leaving_atom": 104}], "highest_filled_eV": -9.524, "lowest_empty_eV": 0.815}, "etchant_with_its_waters": {"molecules": "HF₂⁻ + 3 H₂O", "highest_filled_eV": -11.33, "imaginary_modes_counted_as_real_per_cm": ["52i"]}}, "mechanism": "associative: the centre takes a new group, and the bond breaks afterwards", "lowest_path_found": [{"point": "the reactants' complex", "molecules": "Si₂H₈N₃F + HF₂⁻ + 3 H₂O", "free_energy_at_25_C_kJ_per_mol": {"ωB97M-V": 30.9, "PBE0-D3(BJ)": 26.1, "r²SCAN-D4": 20.8, "LC-ωPBE-D3(BJ)": 36.0, "CCSD(T)": 38.5, "ωB97M-V in C-PCM": 33.4}, "energy_without_thermal_terms_by_ωB97M-V_kJ_per_mol": -47.5, "centre": "Si2", "centre's_charge": 1.86, "centre's_neighbours": [{"atoms": "Si2–N5", "group": "NH(Si), which leaves", "length_ang": 1.702, "bond_order": 0.8, "charge": -1.21, "hydrogen_bonds_accepted": 0}, {"atoms": "Si2–N1", "group": "NH₂", "length_ang": 1.712, "bond_order": 0.81, "charge": -1.03, "hydrogen_bonds_accepted": 1, "angle_from_the_leaving_atom": 108}, {"atoms": "Si2–N3", "group": "NH₂", "length_ang": 1.714, "bond_order": 0.79, "charge": -1.04, "hydrogen_bonds_accepted": 1, "angle_from_the_leaving_atom": 116}, {"atoms": "Si2–F4", "group": "F", "length_ang": 1.63, "bond_order": 0.6, "charge": -0.59, "hydrogen_bonds_accepted": 0, "angle_from_the_leaving_atom": 105}]}, {"point": "saddle 1", "what": "Between the two ends of its descents, Si2–F7 forms.", "unstable_mode_per_cm": "83i", "that_mode_mostly_changes": ["Si2–F7"], "free_energy_at_25_C_kJ_per_mol": {"ωB97M-V": 48.2, "PBE0-D3(BJ)": 48.9, "r²SCAN-D4": 38.6, "LC-ωPBE-D3(BJ)": 50.7, "CCSD(T)": 58.5, "ωB97M-V in C-PCM": 57.4}, "energy_without_thermal_terms_by_ωB97M-V_kJ_per_mol": -35.2, "centre": "Si2", "centre's_charge": 1.88, "centre's_neighbours": [{"atoms": "Si2–N5", "group": "NH(Si), which leaves", "length_ang": 1.687, "bond_order": 0.83, "charge": -1.2, "hydrogen_bonds_accepted": 0}, {"atoms": "Si2–N1", "group": "NH₂", "length_ang": 1.68, "bond_order": 0.89, "charge": -1.05, "hydrogen_bonds_accepted": 0, "angle_from_the_leaving_atom": 121}, {"atoms": "Si2–N3", "group": "NH₃", "length_ang": 1.814, "bond_order": 0.57, "charge": -0.82, "hydrogen_bonds_accepted": 0, "angle_from_the_leaving_atom": 112}, {"atoms": "Si2–F4", "group": "F", "length_ang": 1.628, "bond_order": 0.6, "charge": -0.6, "hydrogen_bonds_accepted": 0, "angle_from_the_leaving_atom": 106}, {"atoms": "Si2–F7", "group": "F", "length_ang": 2.679, "bond_order": 0.07, "charge": -0.72, "hydrogen_bonds_accepted": 2, "angle_from_the_leaving_atom": 81}]}, {"point": "intermediate 1", "what": "an adduct", "molecules": "Si₂H₉N₃F₂ + F⁻ + 3 H₂O", "free_energy_at_25_C_kJ_per_mol": {"ωB97M-V": -25.8, "PBE0-D3(BJ)": -24.5, "r²SCAN-D4": -35.4, "LC-ωPBE-D3(BJ)": -22.4, "CCSD(T)": -23.8, "ωB97M-V in C-PCM": -16.9}, "energy_without_thermal_terms_by_ωB97M-V_kJ_per_mol": -112.7, "centre": "Si2", "centre's_charge": 1.86, "centre's_neighbours": [{"atoms": "Si2–N5", "group": "NH(Si), which leaves", "length_ang": 1.724, "bond_order": 0.78, "charge": -1.18, "hydrogen_bonds_accepted": 0}, {"atoms": "Si2–N1", "group": "NH₂", "length_ang": 1.729, "bond_order": 0.79, "charge": -1.01, "hydrogen_bonds_accepted": 1, "angle_from_the_leaving_atom": 129}, {"atoms": "Si2–N3", "group": "NH₃", "length_ang": 1.873, "bond_order": 0.52, "charge": -0.79, "hydrogen_bonds_accepted": 0, "angle_from_the_leaving_atom": 114}, {"atoms": "Si2–F4", "group": "F", "length_ang": 1.723, "bond_order": 0.47, "charge": -0.65, "hydrogen_bonds_accepted": 0, "angle_from_the_leaving_atom": 91}, {"atoms": "Si2–F7", "group": "F", "length_ang": 1.733, "bond_order": 0.46, "charge": -0.64, "hydrogen_bonds_accepted": 1, "angle_from_the_leaving_atom": 92}]}, {"point": "saddle 2", "what": "Between the two ends of its descents, Si2–F8 forms.", "unstable_mode_per_cm": "103i", "that_mode_mostly_changes": ["Si2–F8"], "free_energy_at_25_C_kJ_per_mol": {"ωB97M-V": 20.4, "PBE0-D3(BJ)": 32.5, "r²SCAN-D4": 15.4, "LC-ωPBE-D3(BJ)": 30.1, "CCSD(T)": 28.6, "ωB97M-V in C-PCM": 27.3}, "energy_without_thermal_terms_by_ωB97M-V_kJ_per_mol": -59.0, "centre": "Si2", "centre's_charge": 1.84, "centre's_neighbours": [{"atoms": "Si2–N5", "group": "NH(Si), which leaves", "length_ang": 1.754, "bond_order": 0.69, "charge": -1.2, "hydrogen_bonds_accepted": 0}, {"atoms": "Si2–N1", "group": "NH₃", "length_ang": 1.978, "bond_order": 0.42, "charge": -0.76, "hydrogen_bonds_accepted": 0, "angle_from_the_leaving_atom": 96}, {"atoms": "Si2–N3", "group": "NH₂", "length_ang": 1.759, "bond_order": 0.73, "charge": -1.04, "hydrogen_bonds_accepted": 0, "angle_from_the_leaving_atom": 100}, {"atoms": "Si2–F4", "group": "F", "length_ang": 1.695, "bond_order": 0.52, "charge": -0.64, "hydrogen_bonds_accepted": 0, "angle_from_the_leaving_atom": 102}, {"atoms": "Si2–F7", "group": "F", "length_ang": 1.69, "bond_order": 0.53, "charge": -0.62, "hydrogen_bonds_accepted": 0, "angle_from_the_leaving_atom": 97}, {"atoms": "Si2–F8", "group": "F", "length_ang": 2.369, "bond_order": 0.17, "charge": -0.62, "hydrogen_bonds_accepted": 3, "angle_from_the_leaving_atom": 173}]}, {"point": "intermediate 2", "what": "an adduct", "molecules": "Si₂H₉N₃F₃⁻ + 3 H₂O", "free_energy_at_25_C_kJ_per_mol": {"ωB97M-V": -5.9, "PBE0-D3(BJ)": 1.8, "r²SCAN-D4": -17.5, "LC-ωPBE-D3(BJ)": 2.3, "CCSD(T)": -0.1, "ωB97M-V in C-PCM": 0.9}, "energy_without_thermal_terms_by_ωB97M-V_kJ_per_mol": -108.5, "centre": "Si2", "centre's_charge": 1.84, "centre's_neighbours": [{"atoms": "Si2–N5", "group": "NH(Si), which leaves", "length_ang": 1.831, "bond_order": 0.6, "charge": -1.17, "hydrogen_bonds_accepted": 1}, {"atoms": "Si2–N1", "group": "NH₂", "length_ang": 1.835, "bond_order": 0.61, "charge": -0.97, "hydrogen_bonds_accepted": 1, "angle_from_the_leaving_atom": 92}, {"atoms": "Si2–N3", "group": "NH₃", "length_ang": 2.006, "bond_order": 0.4, "charge": -0.75, "hydrogen_bonds_accepted": 0, "angle_from_the_leaving_atom": 90}, {"atoms": "Si2–F4", "group": "F", "length_ang": 1.717, "bond_order": 0.5, "charge": -0.66, "hydrogen_bonds_accepted": 0, "angle_from_the_leaving_atom": 96}, {"atoms": "Si2–F7", "group": "F", "length_ang": 1.733, "bond_order": 0.48, "charge": -0.65, "hydrogen_bonds_accepted": 0, "angle_from_the_leaving_atom": 91}, {"atoms": "Si2–F8", "group": "F", "length_ang": 1.755, "bond_order": 0.46, "charge": -0.63, "hydrogen_bonds_accepted": 1, "angle_from_the_leaving_atom": 174}]}, {"point": "saddle 3", "what": "Between the two ends of its descents, H16 moves from O11 to N5.", "unstable_mode_per_cm": "1018i", "that_mode_mostly_changes": ["O11–H16", "N5–H16"], "free_energy_at_25_C_kJ_per_mol": {"ωB97M-V": 14.2, "PBE0-D3(BJ)": 14.2, "r²SCAN-D4": -4.7, "LC-ωPBE-D3(BJ)": 17.2, "CCSD(T)": 20.9, "ωB97M-V in C-PCM": 20.7}, "energy_without_thermal_terms_by_ωB97M-V_kJ_per_mol": -77.3, "centre": "Si2", "centre's_charge": 1.86, "centre's_neighbours": [{"atoms": "Si2–N5", "group": "NH₂(Si), which leaves", "length_ang": 1.906, "bond_order": 0.51, "charge": -1.04, "hydrogen_bonds_accepted": 0}, {"atoms": "Si2–N1", "group": "NH₃", "length_ang": 1.98, "bond_order": 0.42, "charge": -0.76, "hydrogen_bonds_accepted": 0, "angle_from_the_leaving_atom": 92}, {"atoms": "Si2–N3", "group": "NH₂", "length_ang": 1.818, "bond_order": 0.64, "charge": -1.01, "hydrogen_bonds_accepted": 1, "angle_from_the_leaving_atom": 91}, {"atoms": "Si2–F4", "group": "F", "length_ang": 1.72, "bond_order": 0.49, "charge": -0.66, "hydrogen_bonds_accepted": 0, "angle_from_the_leaving_atom": 175}, {"atoms": "Si2–F7", "group": "F", "length_ang": 1.733, "bond_order": 0.47, "charge": -0.64, "hydrogen_bonds_accepted": 0, "angle_from_the_leaving_atom": 87}, {"atoms": "Si2–F8", "group": "F", "length_ang": 1.711, "bond_order": 0.5, "charge": -0.65, "hydrogen_bonds_accepted": 0, "angle_from_the_leaving_atom": 91}], "other_changing_bonds": [{"atoms": "N5–H16", "length_ang": 1.265, "bond_order": 0.46}, {"atoms": "O11–H16", "length_ang": 1.261, "bond_order": 0.39}]}, {"point": "intermediate 3", "what": "an adduct", "molecules": "Si₂H₁₀N₃F₃ + OH⁻ + 2 H₂O", "free_energy_at_25_C_kJ_per_mol": {"ωB97M-V": 10.8, "PBE0-D3(BJ)": 14.0, "r²SCAN-D4": -3.2, "LC-ωPBE-D3(BJ)": 15.0, "CCSD(T)": 16.3, "ωB97M-V in C-PCM": 20.2}, "energy_without_thermal_terms_by_ωB97M-V_kJ_per_mol": -88.1, "centre": "Si2", "centre's_charge": 1.87, "centre's_neighbours": [{"atoms": "Si2–N5", "group": "NH₂(Si), which leaves", "length_ang": 1.966, "bond_order": 0.44, "charge": -0.96, "hydrogen_bonds_accepted": 0}, {"atoms": "Si2–N1", "group": "NH₃", "length_ang": 1.963, "bond_order": 0.43, "charge": -0.76, "hydrogen_bonds_accepted": 0, "angle_from_the_leaving_atom": 90}, {"atoms": "Si2–N3", "group": "NH₂", "length_ang": 1.809, "bond_order": 0.65, "charge": -1.02, "hydrogen_bonds_accepted": 1, "angle_from_the_leaving_atom": 90}, {"atoms": "Si2–F4", "group": "F", "length_ang": 1.704, "bond_order": 0.51, "charge": -0.65, "hydrogen_bonds_accepted": 0, "angle_from_the_leaving_atom": 175}, {"atoms": "Si2–F7", "group": "F", "length_ang": 1.724, "bond_order": 0.48, "charge": -0.64, "hydrogen_bonds_accepted": 0, "angle_from_the_leaving_atom": 86}, {"atoms": "Si2–F8", "group": "F", "length_ang": 1.701, "bond_order": 0.51, "charge": -0.65, "hydrogen_bonds_accepted": 0, "angle_from_the_leaving_atom": 89}]}, {"point": "saddle 4", "what": "Between the two ends of its descents, H12 moves from N1 to O11.", "unstable_mode_per_cm": "986i", "that_mode_mostly_changes": ["N1–H12", "O11–H12"], "free_energy_at_25_C_kJ_per_mol": {"ωB97M-V": 24.8, "PBE0-D3(BJ)": 25.7, "r²SCAN-D4": 7.5, "LC-ωPBE-D3(BJ)": 28.5, "CCSD(T)": 34.2, "ωB97M-V in C-PCM": 29.9}, "energy_without_thermal_terms_by_ωB97M-V_kJ_per_mol": -64.6, "centre": "Si2", "centre's_charge": 1.86, "centre's_neighbours": [{"atoms": "Si2–N5", "group": "NH₂(Si), which leaves", "length_ang": 2.028, "bond_order": 0.38, "charge": -0.93, "hydrogen_bonds_accepted": 0}, {"atoms": "Si2–N1", "group": "NH₂", "length_ang": 1.869, "bond_order": 0.55, "charge": -0.9, "hydrogen_bonds_accepted": 1, "angle_from_the_leaving_atom": 89}, {"atoms": "Si2–N3", "group": "NH₂", "length_ang": 1.817, "bond_order": 0.64, "charge": -1.01, "hydrogen_bonds_accepted": 1, "angle_from_the_leaving_atom": 90}, {"atoms": "Si2–F4", "group": "F", "length_ang": 1.715, "bond_order": 0.51, "charge": -0.66, "hydrogen_bonds_accepted": 0, "angle_from_the_leaving_atom": 173}, {"atoms": "Si2–F7", "group": "F", "length_ang": 1.737, "bond_order": 0.47, "charge": -0.64, "hydrogen_bonds_accepted": 0, "angle_from_the_leaving_atom": 84}, {"atoms": "Si2–F8", "group": "F", "length_ang": 1.718, "bond_order": 0.49, "charge": -0.66, "hydrogen_bonds_accepted": 0, "angle_from_the_leaving_atom": 86}], "other_changing_bonds": [{"atoms": "N1–H12", "length_ang": 1.315, "bond_order": 0.42}, {"atoms": "O11–H12", "length_ang": 1.203, "bond_order": 0.45}]}, {"point": "intermediate 4", "what": "an adduct", "molecules": "Si₂H₉N₃F₃⁻ + 3 H₂O", "free_energy_at_25_C_kJ_per_mol": {"ωB97M-V": 23.6, "PBE0-D3(BJ)": 28.5, "r²SCAN-D4": 13.0, "LC-ωPBE-D3(BJ)": 30.6, "CCSD(T)": 30.9, "ωB97M-V in C-PCM": 27.2}, "energy_without_thermal_terms_by_ωB97M-V_kJ_per_mol": -74.4, "centre": "Si2", "centre's_charge": 1.85, "centre's_neighbours": [{"atoms": "Si2–N5", "group": "NH₂(Si), which leaves", "length_ang": 2.048, "bond_order": 0.36, "charge": -0.93, "hydrogen_bonds_accepted": 0}, {"atoms": "Si2–N1", "group": "NH₂", "length_ang": 1.831, "bond_order": 0.61, "charge": -0.99, "hydrogen_bonds_accepted": 1, "angle_from_the_leaving_atom": 89}, {"atoms": "Si2–N3", "group": "NH₂", "length_ang": 1.829, "bond_order": 0.62, "charge": -0.99, "hydrogen_bonds_accepted": 1, "angle_from_the_leaving_atom": 90}, {"atoms": "Si2–F4", "group": "F", "length_ang": 1.722, "bond_order": 0.5, "charge": -0.66, "hydrogen_bonds_accepted": 0, "angle_from_the_leaving_atom": 173}, {"atoms": "Si2–F7", "group": "F", "length_ang": 1.74, "bond_order": 0.47, "charge": -0.64, "hydrogen_bonds_accepted": 0, "angle_from_the_leaving_atom": 85}, {"atoms": "Si2–F8", "group": "F", "length_ang": 1.729, "bond_order": 0.48, "charge": -0.66, "hydrogen_bonds_accepted": 0, "angle_from_the_leaving_atom": 85}]}, {"point": "saddle 5", "what": "Between the two ends of its descents, Si2–N5 breaks.", "unstable_mode_per_cm": "109i", "that_mode_mostly_changes": ["Si2–N5"], "free_energy_at_25_C_kJ_per_mol": {"ωB97M-V": 26.7, "PBE0-D3(BJ)": 34.9, "r²SCAN-D4": 16.8, "LC-ωPBE-D3(BJ)": 39.8, "CCSD(T)": 34.4, "ωB97M-V in C-PCM": 29.3}, "energy_without_thermal_terms_by_ωB97M-V_kJ_per_mol": -66.1, "centre": "Si2", "centre's_charge": 1.88, "centre's_neighbours": [{"atoms": "Si2–N5", "group": "NH₂(Si), which leaves", "length_ang": 2.494, "bond_order": 0.18, "charge": -0.97, "hydrogen_bonds_accepted": 0}, {"atoms": "Si2–N1", "group": "NH₂", "length_ang": 1.789, "bond_order": 0.67, "charge": -0.99, "hydrogen_bonds_accepted": 1, "angle_from_the_leaving_atom": 174}, {"atoms": "Si2–N3", "group": "NH₂", "length_ang": 1.792, "bond_order": 0.67, "charge": -0.99, "hydrogen_bonds_accepted": 1, "angle_from_the_leaving_atom": 83}, {"atoms": "Si2–F4", "group": "F", "length_ang": 1.706, "bond_order": 0.5, "charge": -0.64, "hydrogen_bonds_accepted": 0, "angle_from_the_leaving_atom": 85}, {"atoms": "Si2–F7", "group": "F", "length_ang": 1.7, "bond_order": 0.53, "charge": -0.64, "hydrogen_bonds_accepted": 0, "angle_from_the_leaving_atom": 76}, {"atoms": "Si2–F8", "group": "F", "length_ang": 1.732, "bond_order": 0.47, "charge": -0.63, "hydrogen_bonds_accepted": 1, "angle_from_the_leaving_atom": 82}]}, {"point": "the products' complex", "molecules": "SiH₆N₂OF₂ + SiH₅N + F⁻ + 2 H₂O", "free_energy_at_25_C_kJ_per_mol": {"ωB97M-V": -37.7, "PBE0-D3(BJ)": -35.8, "r²SCAN-D4": -49.3, "LC-ωPBE-D3(BJ)": -31.7, "CCSD(T)": -34.3, "ωB97M-V in C-PCM": -37.4}, "energy_without_thermal_terms_by_ωB97M-V_kJ_per_mol": -133.7, "centre": "Si2", "centre's_charge": 1.9, "centre's_neighbours": [{"atoms": "Si2–N5", "group": "NH₂(Si), which leaves", "length_ang": 4.034, "bond_order": 0, "charge": -1.03, "hydrogen_bonds_accepted": 1}, {"atoms": "Si2–N1", "group": "NH₂", "length_ang": 1.729, "bond_order": 0.78, "charge": -1.03, "hydrogen_bonds_accepted": 1}, {"atoms": "Si2–N3", "group": "NH₃", "length_ang": 1.96, "bond_order": 0.44, "charge": -0.79, "hydrogen_bonds_accepted": 0}, {"atoms": "Si2–F4", "group": "F", "length_ang": 1.656, "bond_order": 0.56, "charge": -0.61, "hydrogen_bonds_accepted": 0}, {"atoms": "Si2–F8", "group": "F", "length_ang": 1.701, "bond_order": 0.51, "charge": -0.65, "hydrogen_bonds_accepted": 0}, {"atoms": "Si2–O10", "group": "OH", "length_ang": 1.657, "bond_order": 0.73, "charge": -0.94, "hydrogen_bonds_accepted": 0}]}], "another_path": {"mechanism": "associative: the centre takes a new group, and the bond breaks afterwards", "points": ["the reactants' complex", "saddle 1", "intermediate 1", {"point": "saddle 6", "what": "Between the two ends of its descents, H25 moves from O11 to N5 and H26 moves from N1 to O11.", "unstable_mode_per_cm": "790i", "that_mode_mostly_changes": ["N5–H25", "O11–H25"], "free_energy_at_25_C_kJ_per_mol": {"ωB97M-V": 42.0, "PBE0-D3(BJ)": 37.2, "r²SCAN-D4": 22.1, "LC-ωPBE-D3(BJ)": 43.8, "CCSD(T)": 50.9, "ωB97M-V in C-PCM": 43.7}, "energy_without_thermal_terms_by_ωB97M-V_kJ_per_mol": -39.1, "centre": "Si2", "centre's_charge": 1.82, "centre's_neighbours": [{"atoms": "Si2–N5", "group": "NH(Si), which leaves", "length_ang": 1.815, "bond_order": 0.59, "charge": -1.1, "hydrogen_bonds_accepted": 1}, {"atoms": "Si2–N1", "group": "NH₂", "length_ang": 1.761, "bond_order": 0.72, "charge": -1.01, "hydrogen_bonds_accepted": 1, "angle_from_the_leaving_atom": 110}, {"atoms": "Si2–N3", "group": "NH₂", "length_ang": 1.714, "bond_order": 0.83, "charge": -1.04, "hydrogen_bonds_accepted": 0, "angle_from_the_leaving_atom": 121}, {"atoms": "Si2–F4", "group": "F", "length_ang": 1.736, "bond_order": 0.45, "charge": -0.66, "hydrogen_bonds_accepted": 0, "angle_from_the_leaving_atom": 88}, {"atoms": "Si2–F7", "group": "F", "length_ang": 1.749, "bond_order": 0.45, "charge": -0.64, "hydrogen_bonds_accepted": 1, "angle_from_the_leaving_atom": 90}], "other_changing_bonds": [{"atoms": "N1–H26", "length_ang": 1.834, "bond_order": 0.12}, {"atoms": "N5–H25", "length_ang": 1.384, "bond_order": 0.35}, {"atoms": "O11–H25", "length_ang": 1.156, "bond_order": 0.49}]}, {"point": "intermediate 5", "what": "an adduct", "molecules": "Si₂H₉N₃F₂ + F⁻ + 3 H₂O", "free_energy_at_25_C_kJ_per_mol": {"ωB97M-V": 7.8, "PBE0-D3(BJ)": 11.2, "r²SCAN-D4": 0.4, "LC-ωPBE-D3(BJ)": 11.5, "CCSD(T)": 11.8, "ωB97M-V in C-PCM": 17.9}, "energy_without_thermal_terms_by_ωB97M-V_kJ_per_mol": -81.3, "centre": "Si2", "centre's_charge": 1.84, "centre's_neighbours": [{"atoms": "Si2–N5", "group": "NH₂(Si), which leaves", "length_ang": 1.886, "bond_order": 0.5, "charge": -0.96, "hydrogen_bonds_accepted": 0}, {"atoms": "Si2–N1", "group": "NH₂", "length_ang": 1.734, "bond_order": 0.78, "charge": -1.01, "hydrogen_bonds_accepted": 1, "angle_from_the_leaving_atom": 115}, {"atoms": "Si2–N3", "group": "NH₂", "length_ang": 1.708, "bond_order": 0.84, "charge": -1.04, "hydrogen_bonds_accepted": 0, "angle_from_the_leaving_atom": 113}, {"atoms": "Si2–F4", "group": "F", "length_ang": 1.724, "bond_order": 0.46, "charge": -0.65, "hydrogen_bonds_accepted": 0, "angle_from_the_leaving_atom": 88}, {"atoms": "Si2–F7", "group": "F", "length_ang": 1.735, "bond_order": 0.46, "charge": -0.64, "hydrogen_bonds_accepted": 1, "angle_from_the_leaving_atom": 87}]}, {"point": "saddle 7", "what": "Between the two ends of its descents, Si2–N5 breaks.", "unstable_mode_per_cm": "62i", "that_mode_mostly_changes": ["Si2–N5"], "free_energy_at_25_C_kJ_per_mol": {"ωB97M-V": 22.1, "PBE0-D3(BJ)": 26.1, "r²SCAN-D4": 15.4, "LC-ωPBE-D3(BJ)": 32.6, "CCSD(T)": 28.0, "ωB97M-V in C-PCM": 25.5}, "energy_without_thermal_terms_by_ωB97M-V_kJ_per_mol": -57.4, "centre": "Si2", "centre's_charge": 1.94, "centre's_neighbours": [{"atoms": "Si2–N5", "group": "NH₂(Si), which leaves", "length_ang": 2.906, "bond_order": 0.08, "charge": -1.02, "hydrogen_bonds_accepted": 0}, {"atoms": "Si2–N1", "group": "NH₂", "length_ang": 1.699, "bond_order": 0.82, "charge": -1.03, "hydrogen_bonds_accepted": 1, "angle_from_the_leaving_atom": 76}, {"atoms": "Si2–N3", "group": "NH₂", "length_ang": 1.694, "bond_order": 0.83, "charge": -1.04, "hydrogen_bonds_accepted": 1, "angle_from_the_leaving_atom": 80}, {"atoms": "Si2–F4", "group": "F", "length_ang": 1.618, "bond_order": 0.61, "charge": -0.58, "hydrogen_bonds_accepted": 0, "angle_from_the_leaving_atom": 77}, {"atoms": "Si2–F7", "group": "F", "length_ang": 1.628, "bond_order": 0.6, "charge": -0.6, "hydrogen_bonds_accepted": 0, "angle_from_the_leaving_atom": 177}]}, "the products' complex"]}, "a_third_path": {"mechanism": "associative: the centre takes a new group, and the bond breaks afterwards", "points": ["the reactants' complex", "saddle 1", "intermediate 1", {"point": "saddle 8", "what": "Between the two ends of its descents, H20 moves from O11 to F8 and H26 moves from N1 to O11.", "unstable_mode_per_cm": "475i", "that_mode_mostly_changes": ["N1–H26", "O11–H20", "F8–H20", "O11–H26"], "free_energy_at_25_C_kJ_per_mol": {"ωB97M-V": 15.9, "PBE0-D3(BJ)": 12.8, "r²SCAN-D4": -0.1, "LC-ωPBE-D3(BJ)": 16.8, "CCSD(T)": 23.9, "ωB97M-V in C-PCM": 22.9}, "energy_without_thermal_terms_by_ωB97M-V_kJ_per_mol": -55.3, "note": "By ωB97M-V, with the thermal terms, it lies under a neighbouring minimum, and so is no barrier from that side.", "centre": "Si2", "centre's_charge": 1.82, "centre's_neighbours": [{"atoms": "Si2–N5", "group": "NH(Si), which leaves", "length_ang": 1.741, "bond_order": 0.73, "charge": -1.19, "hydrogen_bonds_accepted": 0}, {"atoms": "Si2–N1", "group": "NH₂", "length_ang": 1.792, "bond_order": 0.64, "charge": -0.95, "hydrogen_bonds_accepted": 1, "angle_from_the_leaving_atom": 115}, {"atoms": "Si2–N3", "group": "NH₂", "length_ang": 1.721, "bond_order": 0.81, "charge": -1.04, "hydrogen_bonds_accepted": 0, "angle_from_the_leaving_atom": 125}, {"atoms": "Si2–F4", "group": "F", "length_ang": 1.771, "bond_order": 0.42, "charge": -0.63, "hydrogen_bonds_accepted": 1, "angle_from_the_leaving_atom": 89}, {"atoms": "Si2–F7", "group": "F", "length_ang": 1.751, "bond_order": 0.45, "charge": -0.64, "hydrogen_bonds_accepted": 1, "angle_from_the_leaving_atom": 91}], "other_changing_bonds": [{"atoms": "N1–H26", "length_ang": 1.448, "bond_order": 0.31}, {"atoms": "F8–H20", "length_ang": 1.135, "bond_order": 0.41}, {"atoms": "O11–H20", "length_ang": 1.214, "bond_order": 0.42}, {"atoms": "O11–H26", "length_ang": 1.109, "bond_order": 0.54}]}, {"point": "intermediate 6", "what": "an adduct", "molecules": "Si₂H₈N₃F₂⁻ + HF + 3 H₂O", "free_energy_at_25_C_kJ_per_mol": {"ωB97M-V": 26.0, "PBE0-D3(BJ)": 21.2, "r²SCAN-D4": 8.5, "LC-ωPBE-D3(BJ)": 31.4, "CCSD(T)": 33.0, "ωB97M-V in C-PCM": 22.7}, "energy_without_thermal_terms_by_ωB97M-V_kJ_per_mol": -64.9, "centre": "Si2", "centre's_charge": 1.83, "centre's_neighbours": [{"atoms": "Si2–N5", "group": "NH(Si), which leaves", "length_ang": 1.743, "bond_order": 0.73, "charge": -1.19, "hydrogen_bonds_accepted": 0}, {"atoms": "Si2–N1", "group": "NH₂", "length_ang": 1.773, "bond_order": 0.69, "charge": -0.98, "hydrogen_bonds_accepted": 1, "angle_from_the_leaving_atom": 119}, {"atoms": "Si2–N3", "group": "NH₂", "length_ang": 1.759, "bond_order": 0.73, "charge": -1.0, "hydrogen_bonds_accepted": 1, "angle_from_the_leaving_atom": 121}, {"atoms": "Si2–F4", "group": "F", "length_ang": 1.732, "bond_order": 0.47, "charge": -0.67, "hydrogen_bonds_accepted": 0, "angle_from_the_leaving_atom": 93}, {"atoms": "Si2–F7", "group": "F", "length_ang": 1.784, "bond_order": 0.41, "charge": -0.64, "hydrogen_bonds_accepted": 1, "angle_from_the_leaving_atom": 89}]}, {"point": "saddle 9", "what": "Between the two ends of its descents, H25 moves from O11 to N5 and H26 moves from F7 to O11.", "unstable_mode_per_cm": "996i", "that_mode_mostly_changes": ["N5–H25", "O11–H25"], "free_energy_at_25_C_kJ_per_mol": {"ωB97M-V": 42.2, "PBE0-D3(BJ)": 32.9, "r²SCAN-D4": 21.2, "LC-ωPBE-D3(BJ)": 40.9, "CCSD(T)": 50.8, "ωB97M-V in C-PCM": 43.0}, "energy_without_thermal_terms_by_ωB97M-V_kJ_per_mol": -38.6, "centre": "Si2", "centre's_charge": 1.84, "centre's_neighbours": [{"atoms": "Si2–N5", "group": "NH(Si), which leaves", "length_ang": 1.824, "bond_order": 0.59, "charge": -1.07, "hydrogen_bonds_accepted": 1}, {"atoms": "Si2–N1", "group": "NH₂", "length_ang": 1.756, "bond_order": 0.73, "charge": -1.0, "hydrogen_bonds_accepted": 1, "angle_from_the_leaving_atom": 117}, {"atoms": "Si2–N3", "group": "NH₂", "length_ang": 1.716, "bond_order": 0.82, "charge": -1.05, "hydrogen_bonds_accepted": 0, "angle_from_the_leaving_atom": 117}, {"atoms": "Si2–F4", "group": "F", "length_ang": 1.736, "bond_order": 0.45, "charge": -0.65, "hydrogen_bonds_accepted": 0, "angle_from_the_leaving_atom": 88}, {"atoms": "Si2–F8", "group": "F", "length_ang": 1.747, "bond_order": 0.45, "charge": -0.64, "hydrogen_bonds_accepted": 1, "angle_from_the_leaving_atom": 89}], "other_changing_bonds": [{"atoms": "N5–H25", "length_ang": 1.316, "bond_order": 0.4}, {"atoms": "F7–H26", "length_ang": 1.366, "bond_order": 0.24}, {"atoms": "O11–H25", "length_ang": 1.205, "bond_order": 0.44}, {"atoms": "O11–H26", "length_ang": 1.057, "bond_order": 0.6}], "other_imaginary_modes_counted_as_real_per_cm": ["12i"]}, "intermediate 5", "saddle 7", "the products' complex"]}, "other_minima": [{"point": "intermediate 7", "what": "an adduct", "molecules": "Si₂H₁₀N₃F₃ + OH⁻ + 2 H₂O", "free_energy_at_25_C_kJ_per_mol": {"ωB97M-V": -12.7, "PBE0-D3(BJ)": -10.6, "r²SCAN-D4": -28.5, "LC-ωPBE-D3(BJ)": -8.5, "CCSD(T)": -7.7, "ωB97M-V in C-PCM": -6.3}, "energy_without_thermal_terms_by_ωB97M-V_kJ_per_mol": -116.7, "centre": "Si2", "centre's_charge": 1.88, "centre's_neighbours": [{"atoms": "Si2–N5", "group": "NH(Si), which leaves", "length_ang": 1.819, "bond_order": 0.61, "charge": -1.18, "hydrogen_bonds_accepted": 1}, {"atoms": "Si2–N1", "group": "NH₃", "length_ang": 1.937, "bond_order": 0.47, "charge": -0.78, "hydrogen_bonds_accepted": 0, "angle_from_the_leaving_atom": 90}, {"atoms": "Si2–N3", "group": "NH₃", "length_ang": 1.961, "bond_order": 0.44, "charge": -0.77, "hydrogen_bonds_accepted": 0, "angle_from_the_leaving_atom": 91}, {"atoms": "Si2–F4", "group": "F", "length_ang": 1.702, "bond_order": 0.51, "charge": -0.65, "hydrogen_bonds_accepted": 0, "angle_from_the_leaving_atom": 94}, {"atoms": "Si2–F7", "group": "F", "length_ang": 1.709, "bond_order": 0.5, "charge": -0.63, "hydrogen_bonds_accepted": 0, "angle_from_the_leaving_atom": 92}, {"atoms": "Si2–F8", "group": "F", "length_ang": 1.717, "bond_order": 0.49, "charge": -0.66, "hydrogen_bonds_accepted": 0, "angle_from_the_leaving_atom": 175}]}], "net_reaction": {"about": "That bond's reaction with the neutral reagent, between separate molecules in the continuum with no explicit water, each at 1 mol/L but for water, which is pure. Against eight measured equilibria, ωB97M-V's net reactions are 28 kJ/mol (109%) too favourable for the four in which HF replaces a borate's OH, and 6 (47%) off on average for the rest. Against the NBS tables (Wagman et al., J. Phys. Chem. Ref. Data 11, Suppl. 2, 1982), ωB97M-V in SMD hydrates a lone HF 14 kJ/mol (43%) too weakly, and a water 4 kJ/mol (16%) too strongly, which by itself makes the side with HF too high.", "smiles": "F + N[Si](N)(F)N[SiH3] >> N[SiH3] + N[Si](N)(F)F", "free_energy_at_25_C_kJ_per_mol": {"ωB97M-V": -77.1, "PBE0-D3(BJ)": -72.6, "r²SCAN-D4": -81.5, "LC-ωPBE-D3(BJ)": -72.2, "CCSD(T)": -76.4, "ωB97M-V in C-PCM": -78.3}, "energy_without_thermal_terms_by_ωB97M-V_kJ_per_mol": -70.9}, "other_saddles_or_held_points": {"about": "These are the structures' own B3LYP-D4 energies, with no thermal terms, above the reactants' complex. None is on the paths above.", "list": [{"between": ["intermediate 7", "intermediate 2"], "is_a_saddle": true, "energy_kJ_per_mol": -24.2, "changing_bonds_ang": ["N–H 1.36", "O–H 1.16"]}, {"between": ["the products' complex", "intermediate 3"], "is_a_saddle": true, "energy_kJ_per_mol": 20.4, "changing_bonds_ang": ["Si–N 2.78"]}, {"between": ["the reactants' complex", "intermediate 6"], "is_a_saddle": true, "energy_kJ_per_mol": 25.7, "changing_bonds_ang": ["Si–F 2.51"]}]}, "starts_in_the_search": 9205, "doubts": ["Some of these results are doubtful; see the notes after them."], "series": ["Si–NHSiH₃, with NH₂ or F on the centre, in which what changes is the number of F groups on the centre", "Si(NH₂)₂F–NHSiH₃ with each etchant"], "structures_ang": {"the separate cluster": ["N 1.978 -0.869 -0.623", "Si 0.960 0.347 0.002", "N 0.680 -0.005 1.632", "F 1.819 1.703 -0.305", "N -0.572 0.676 -0.695", "Si -2.114 -0.007 -0.296", "H 1.685 -1.843 -0.571", "H 2.507 -0.700 -1.476", "H 1.382 -0.459 2.212", "H -0.009 0.494 2.191", "H -0.570 1.290 -1.511", "H -3.070 0.368 -1.366", "H -2.635 0.493 1.004", "H -2.042 -1.488 -0.196"], "the reactants' complex": ["N -2.487 0.097 -0.496", "Si -0.976 0.095 -1.301", "N -0.263 -1.463 -1.292", "F -1.099 0.437 -2.889", "N -0.026 1.342 -0.640", "Si 1.207 2.321 -1.363", "F 2.052 -0.493 1.844", "F 0.543 1.167 2.295", "O 2.581 -1.094 -0.791", "O 0.031 -2.402 1.697", "O -1.783 -0.310 2.292", "H -3.012 0.971 -0.444", "H -3.126 -0.681 -0.665", "H -0.261 -1.964 -0.397", "H -0.508 -2.104 -2.047", "H -0.057 1.412 0.384", "H 0.739 3.708 -1.634", "H 1.619 1.722 -2.655", "H 2.376 2.413 -0.454", "H 1.296 0.370 2.075", "H 1.656 -1.218 -1.104", "H 2.462 -0.838 0.148", "H -0.692 -1.785 1.947", "H 0.827 -1.833 1.741", "H -1.011 0.289 2.382", "H -2.090 -0.160 1.366"], "saddle 1": ["N -0.445 -2.463 -0.471", "Si 0.243 -1.276 0.500", "N -0.982 -0.539 1.617", "F 1.103 -2.098 1.611", "N 1.282 -0.110 -0.139", "Si 1.406 0.513 -1.752", "F -1.558 0.157 -0.871", "F -0.157 1.753 2.541", "O -1.296 2.577 0.231", "O -2.142 -1.103 -3.018", "O 2.378 1.592 2.070", "H -1.012 -2.238 -1.284", "H -0.014 -3.383 -0.531", "H -1.781 -0.267 1.023", "H -0.636 0.366 2.079", "H 1.813 0.418 0.572", "H 2.846 0.721 -2.061", "H 0.853 -0.474 -2.706", "H 0.732 1.819 -1.949", "H -1.310 -1.181 2.347", "H -0.859 2.355 1.087", "H -1.383 1.705 -0.228", "H -1.348 -1.046 -3.570", "H -1.919 -0.563 -2.202", "H 1.411 1.676 2.310", "H 2.776 1.087 2.794"], "intermediate 1": ["N 1.544 1.454 -0.259", "Si -0.090 0.979 -0.564", "N -0.721 -0.500 0.396", "F -0.646 1.967 0.733", "N -1.251 1.672 -1.634", "Si -2.395 2.917 -1.282", "F 0.435 -0.158 -1.761", "F 1.125 -2.231 1.416", "O -0.711 -3.836 2.352", "O 2.602 -0.094 1.957", "O 1.909 -2.464 -1.106", "H 2.240 1.281 -0.980", "H 1.699 2.358 0.183", "H -1.285 -1.111 -0.206", "H -1.316 -0.224 1.183", "H -1.260 1.311 -2.586", "H -1.766 4.195 -0.858", "H -3.154 3.178 -2.535", "H -3.374 2.535 -0.230", "H -0.005 -3.239 1.984", "H -1.098 -4.266 1.576", "H 0.035 -1.117 0.789", "H 2.098 -0.935 1.839", "H 2.275 0.459 1.208", "H 1.448 -1.684 -1.465", "H 1.662 -2.446 -0.148"], "saddle 2": ["N -0.213 1.586 0.273", "Si -0.781 -0.219 -0.303", "N -0.376 -0.815 1.302", "F -0.760 -1.781 -0.961", "N -2.501 0.068 -0.105", "Si -3.383 -0.222 1.333", "F -0.649 0.410 -1.865", "F 1.546 -0.352 -0.720", "O 2.319 -2.829 -0.379", "O 2.870 1.104 0.974", "O 2.036 0.855 -2.990", "H -0.512 2.294 -0.402", "H -0.637 1.837 1.170", "H 0.241 -0.272 1.900", "H -0.090 -1.791 1.352", "H -3.026 0.418 -0.904", "H -3.400 -1.641 1.786", "H -4.802 0.157 1.068", "H -2.935 0.591 2.499", "H 3.511 1.615 0.460", "H 2.021 -1.889 -0.508", "H 0.802 1.680 0.386", "H 1.857 0.382 -2.135", "H 2.438 0.498 0.315", "H 3.276 -2.768 -0.247", "H 1.147 1.084 -3.299"], "intermediate 2": ["N 0.355 -1.449 0.604", "Si 0.437 -0.600 -1.021", "N 0.710 1.208 -0.195", "F 0.391 -2.059 -1.925", "N -1.370 -0.309 -1.043", "Si -2.177 0.618 -2.247", "F 0.636 0.285 -2.498", "F 2.186 -0.711 -0.924", "O 3.299 -0.032 1.564", "O 0.599 0.128 2.682", "O -2.057 0.796 1.533", "H 1.096 -2.146 0.686", "H 0.484 -0.562 1.899", "H -0.012 1.870 -0.486", "H 1.606 1.601 -0.493", "H -1.891 -1.157 -0.809", "H -2.055 0.139 -3.655", "H -1.699 2.026 -2.217", "H -3.637 0.634 -1.943", "H 0.520 -0.381 3.502", "H 2.990 -0.303 0.676", "H -0.519 -1.964 0.719", "H -1.248 0.643 2.058", "H 0.713 1.205 0.827", "H 2.469 0.079 2.071", "H -1.827 0.441 0.635"], "saddle 3": ["N 1.324 1.053 0.405", "Si 0.510 -0.367 1.519", "N -0.715 0.833 2.122", "F 1.674 0.088 2.700", "N -0.650 -0.890 0.099", "Si -0.331 -2.419 -0.717", "F 1.697 -1.412 0.810", "F -0.037 -1.658 2.499", "O 1.491 0.392 -3.114", "O -1.666 2.601 0.215", "O -0.771 0.839 -1.738", "H 0.794 1.271 -0.444", "H 2.270 0.796 0.112", "H -0.372 1.342 2.938", "H -1.574 0.374 2.431", "H -0.733 -0.030 -0.825", "H 0.793 -2.262 -1.666", "H -0.074 -3.554 0.198", "H -1.547 -2.752 -1.509", "H -1.608 -0.896 0.463", "H 0.635 0.552 -2.622", "H 1.400 1.924 0.935", "H -1.416 2.085 -0.588", "H -1.328 2.002 0.951", "H 1.745 -0.509 -2.865", "H -1.514 0.598 -2.310"], "intermediate 3": ["N 1.288 1.029 0.373", "Si 0.547 -0.362 1.544", "N -0.678 0.827 2.143", "F 1.737 0.072 2.683", "N -0.698 -0.908 0.124", "Si -0.372 -2.447 -0.732", "F 1.678 -1.419 0.784", "F -0.017 -1.657 2.493", "O 1.552 0.409 -3.076", "O -1.783 2.469 0.169", "O -0.674 1.026 -1.837", "H 0.725 1.195 -0.472", "H 2.233 0.793 0.064", "H -0.290 1.446 2.857", "H -1.478 0.369 2.584", "H -0.759 -0.152 -0.628", "H 0.754 -2.253 -1.664", "H -0.126 -3.544 0.223", "H -1.594 -2.760 -1.516", "H -1.636 -0.936 0.537", "H 0.679 0.636 -2.608", "H 1.348 1.923 0.866", "H -1.420 2.003 -0.634", "H -1.417 1.911 0.917", "H 1.785 -0.468 -2.740", "H -1.384 0.798 -2.454"], "saddle 4": ["N 1.307 1.348 -0.435", "Si 1.646 -0.057 0.749", "N 0.545 0.660 2.003", "F 3.087 0.653 1.350", "N 0.081 -1.057 -0.064", "Si 0.318 -1.854 -1.648", "F 2.576 -0.840 -0.492", "F 1.871 -1.452 1.726", "O -3.146 0.306 -0.437", "O -2.147 0.054 2.213", "O -1.015 1.526 -1.393", "H 0.098 1.438 -0.945", "H 1.953 1.319 -1.226", "H 0.545 1.682 1.996", "H 0.839 0.392 2.943", "H -0.697 -0.395 -0.136", "H 0.840 -0.882 -2.625", "H 1.197 -3.027 -1.478", "H -1.016 -2.319 -2.108", "H -0.212 -1.741 0.642", "H -3.183 -0.562 -0.865", "H 1.480 2.248 0.019", "H -2.520 0.118 1.308", "H -1.168 0.265 2.101", "H -2.350 0.767 -0.848", "H -0.930 1.408 -2.350"], "intermediate 4": ["N 1.283 1.355 -0.374", "Si 1.563 -0.024 0.797", "N 0.295 0.592 1.963", "F 2.897 0.713 1.601", "N 0.131 -1.115 -0.178", "Si 0.592 -1.898 -1.717", "F 2.659 -0.756 -0.338", "F 1.743 -1.438 1.774", "O -3.172 0.382 -0.699", "O -2.242 -0.279 1.838", "O -0.947 1.578 -1.847", "H -0.085 1.468 -1.292", "H 2.041 1.416 -1.056", "H 0.217 1.610 1.949", "H 0.546 0.350 2.923", "H -0.669 -0.494 -0.329", "H 1.151 -0.897 -2.643", "H 1.520 -3.011 -1.438", "H -0.646 -2.457 -2.320", "H -0.199 -1.817 0.492", "H -2.868 0.161 0.212", "H 1.284 2.255 0.110", "H -2.709 0.194 2.542", "H -1.270 0.060 1.886", "H -2.388 0.802 -1.124", "H -0.725 1.251 -2.732"], "saddle 5": ["N 1.215 0.971 1.251", "Si -0.062 0.830 0.007", "N -0.141 -0.936 -0.290", "F -1.351 0.737 1.121", "N -1.845 0.908 -1.735", "Si -3.454 0.581 -1.133", "F -0.404 2.487 -0.164", "F 0.971 0.974 -1.375", "O 3.327 -0.558 -1.186", "O 1.575 -0.967 3.098", "O 2.045 -2.298 0.608", "H 2.155 0.987 0.851", "H 1.126 1.836 1.787", "H -0.970 -1.378 0.105", "H 1.211 -1.820 0.282", "H -1.521 0.256 -2.452", "H -3.453 -0.735 -0.455", "H -4.476 0.528 -2.216", "H -3.833 1.665 -0.200", "H -1.721 1.852 -2.105", "H 2.553 0.017 -1.340", "H 1.368 -0.233 2.418", "H 0.710 -1.305 3.374", "H -0.110 -1.191 -1.277", "H 2.997 -1.204 -0.518", "H 2.088 -2.005 1.541"], "the products' complex": ["N -1.826 1.827 1.337", "Si -1.299 1.153 -0.166", "N 0.497 0.927 0.585", "F -0.567 2.089 -1.319", "N 2.095 -0.592 -1.472", "Si 1.642 -0.300 -3.117", "F 0.594 -1.083 2.557", "F -2.811 1.446 -0.887", "O 0.377 -2.369 0.381", "O -1.410 -0.460 -0.531", "O -1.912 -0.530 3.118", "H -2.708 2.334 1.359", "H -1.165 2.229 1.998", "H 0.904 1.817 0.885", "H 1.136 0.534 -0.133", "H 0.539 0.277 1.396", "H 0.172 -0.450 -3.223", "H 2.043 1.082 -3.480", "H 2.266 -1.218 -4.114", "H 1.698 -1.416 -1.011", "H -0.111 -3.193 0.528", "H 3.086 -0.519 -1.239", "H -0.728 -1.103 -0.229", "H 0.485 -1.949 1.292", "H -2.034 0.249 2.532", "H -0.964 -0.783 2.952"], "saddle 6": ["N 2.133 -0.127 -0.506", "Si 0.609 -0.712 -1.167", "N 0.334 -2.071 -2.174", "F 0.801 0.315 -2.554", "N -0.759 0.356 -0.638", "Si -1.769 1.179 -1.817", "F 0.374 -1.700 0.256", "F 0.016 1.250 2.991", "O 1.159 -1.167 2.857", "O -2.170 -0.002 2.123", "O 0.717 1.872 0.736", "H 2.804 0.247 -1.175", "H 2.615 -0.737 0.152", "H 0.207 -3.011 -1.814", "H 0.412 -2.032 -3.185", "H -1.318 -0.064 0.116", "H -3.036 1.536 -1.129", "H -1.119 2.426 -2.279", "H -2.099 0.331 -2.987", "H 0.463 1.643 1.725", "H 0.908 -1.402 1.942", "H 0.768 -0.268 2.977", "H -1.374 0.463 2.484", "H -2.113 -0.898 2.484", "H -0.057 1.287 0.108", "H 1.491 1.284 0.475"], "intermediate 5": ["N 1.456 -0.410 -1.798", "Si -0.101 -1.048 -1.381", "N -1.094 -2.197 -2.162", "F 0.642 -2.265 -0.410", "N -0.858 -0.359 0.203", "Si -0.862 -1.401 1.683", "F -0.885 0.260 -2.207", "F 0.109 1.998 1.111", "O -0.561 2.905 -1.300", "O 0.031 1.876 3.722", "O 2.523 1.186 0.354", "H 1.515 0.222 -2.593", "H 2.239 -1.061 -1.801", "H -1.717 -1.956 -2.926", "H -0.416 0.563 0.478", "H -1.823 -0.088 -0.025", "H -1.421 -2.723 1.350", "H 0.508 -1.456 2.221", "H -1.755 -0.711 2.641", "H -0.972 -3.197 -2.042", "H -0.309 2.653 -0.379", "H -0.702 2.043 -1.734", "H 0.067 1.916 2.729", "H 0.502 1.062 3.952", "H 1.682 1.557 0.712", "H 2.202 0.632 -0.398"], "saddle 7": ["N -2.080 0.724 0.247", "Si -0.737 1.633 0.756", "N 0.724 1.468 -0.085", "F -0.583 1.707 2.366", "N -0.061 -1.100 1.476", "Si 0.914 -1.066 2.909", "F -1.149 3.175 0.440", "F 0.488 -1.032 -3.182", "O -1.867 -1.157 -2.011", "O 0.367 1.593 -2.995", "O 1.725 -1.295 -0.945", "H -2.365 -0.074 0.812", "H -2.899 1.262 -0.040", "H 1.425 2.194 0.063", "H 1.174 0.555 -0.179", "H -0.918 -1.652 1.540", "H 0.049 -0.722 4.062", "H 1.595 -2.355 3.226", "H 1.974 -0.042 2.736", "H 1.289 -1.235 -1.846", "H -1.837 -0.476 -1.307", "H -0.981 -1.114 -2.457", "H 0.417 0.611 -3.137", "H 0.445 1.672 -2.019", "H 0.433 -1.357 0.613", "H 2.458 -1.918 -1.045"], "saddle 8": ["N 1.313 -0.767 0.529", "Si -0.033 -1.260 -0.548", "N 0.117 -2.685 -1.501", "F 0.719 -0.310 -1.840", "N -1.391 -0.171 -0.575", "Si -1.589 1.250 -1.520", "F -0.749 -2.174 0.762", "F -0.723 1.592 2.973", "O 2.660 1.606 -1.686", "O -1.612 -0.979 3.099", "O 0.984 1.628 1.360", "H 2.220 -0.740 0.061", "H 1.414 -1.358 1.355", "H -0.354 -3.547 -1.245", "H 0.343 -2.643 -2.489", "H -2.141 -0.373 0.082", "H -2.904 1.847 -1.159", "H -0.551 2.288 -1.259", "H -1.597 1.012 -2.988", "H 0.094 1.626 2.186", "H 2.626 1.926 -0.772", "H 1.949 0.933 -1.731", "H -1.297 -0.051 3.043", "H -1.303 -1.397 2.270", "H 0.689 2.154 0.600", "H 1.119 0.591 0.992"], "intermediate 6": ["N 1.532 -0.023 0.760", "Si -0.192 0.052 1.168", "N -1.362 -0.915 0.279", "F 0.007 -1.222 2.325", "N -0.721 1.193 2.375", "Si -1.182 2.832 2.141", "F -0.368 1.323 -0.072", "F 1.718 -3.108 -2.085", "O 0.012 0.472 -2.692", "O 2.230 -0.836 -1.680", "O -0.911 -2.145 -2.177", "H 1.939 0.900 0.604", "H 2.098 -0.497 1.464", "H -1.816 -1.639 0.835", "H -2.082 -0.369 -0.192", "H -0.766 0.844 3.330", "H -0.096 3.696 1.604", "H -2.356 3.008 1.243", "H -1.562 3.382 3.472", "H 1.974 -2.071 -1.893", "H -0.169 0.852 -1.806", "H -0.416 -0.415 -2.657", "H 1.567 -0.321 -2.204", "H 1.966 -0.605 -0.709", "H -0.049 -2.606 -2.183", "H -0.996 -1.782 -1.249"], "saddle 9": ["N -1.253 -1.677 -0.466", "Si -1.170 -0.410 0.748", "N -2.042 -0.373 2.225", "F -2.423 0.463 -0.076", "N -0.056 0.994 0.412", "Si -0.753 2.617 0.267", "F 3.544 0.079 -0.818", "F 0.166 -1.234 1.514", "O 2.929 -0.901 1.536", "O 0.119 -1.325 -2.826", "O 1.364 0.726 -1.652", "H -0.903 -2.586 -0.165", "H -2.176 -1.801 -0.882", "H -1.738 -0.874 3.054", "H -2.999 -0.043 2.285", "H 0.698 0.994 1.107", "H -1.789 2.890 1.288", "H 0.369 3.569 0.472", "H -1.295 2.815 -1.094", "H -0.373 -1.482 -1.961", "H 3.165 -0.532 0.643", "H 1.961 -1.021 1.509", "H 0.993 -0.033 -2.182", "H 0.678 -2.108 -2.946", "H 0.659 0.817 -0.679", "H 2.323 0.438 -1.312"], "intermediate 7": ["N 0.441 -1.619 0.391", "Si 0.353 -0.685 -1.304", "N 0.935 0.967 -0.422", "F 0.013 -2.170 -2.063", "N -1.396 -0.283 -1.003", "Si -2.307 0.773 -2.016", "F 0.371 0.169 -2.784", "F 2.033 -0.996 -1.472", "O 2.869 0.442 1.777", "O 0.534 -0.049 2.709", "O -1.713 0.872 1.657", "H 1.277 -2.209 0.423", "H 0.460 -1.025 1.264", "H 1.280 1.625 -1.125", "H 1.706 0.823 0.252", "H -1.940 -1.104 -0.732", "H -2.482 0.344 -3.433", "H -1.691 2.125 -2.032", "H -3.680 0.904 -1.450", "H 0.477 -0.612 3.494", "H 3.203 1.256 2.181", "H -0.356 -2.253 0.495", "H -0.886 0.525 2.115", "H 0.185 1.443 0.086", "H 1.972 0.251 2.242", "H -1.658 0.484 0.752"]}, "notes_on_the_results": {"doubts": ["Another path's highest level is nearly as low, and its barrier differs by over 10 kJ/mol. Which of the two is taken is uncertain."]}, "run_times": ["search by a learned potential (OrbMol-v2) plus a model of solvation (26 atoms): 746 s on 32 vCPUs (Intel Xeon).", "convergence of saddles, with the descents to their ends, by B3LYP-D4 in C-PCM water, in PySCF, 12 runs (26 atoms): 260 to 814 s each on 8 vCPUs (AMD EPYC, Intel Xeon).", "relaxation of the lowest candidates by B3LYP-D4 in C-PCM water, in PySCF, 11 runs (26 atoms): 46 to 431 s each on 8 vCPUs (AMD EPYC, Intel Xeon).", "vibrations by B3LYP-D4 in C-PCM water, in PySCF, 19 runs (14 to 26 atoms): 147 to 1,055 s each on 16 vCPUs (AMD EPYC, Intel Xeon).", "def2-TZVPD single points in PySCF, in four functionals in SMD water, and in ωB97M-V also in C-PCM and a vacuum, 25 runs (2 to 26 atoms): 11 to 1,180 s each on 4 vCPUs (AMD EPYC, Intel Xeon).", "search by a learned potential (OrbMol-v2) plus a model of solvation, 2 runs (12 to 14 atoms): 185 to 333 s each on 16 vCPUs (AMD EPYC).", "relaxation of the lowest candidates by B3LYP-D4 in C-PCM water, in PySCF, 5 runs (2 to 14 atoms): 12 to 169 s each on 4 vCPUs (AMD EPYC, Intel Xeon).", "vibrations by B3LYP-D4 in C-PCM water, in PySCF, 4 runs (2 to 12 atoms): 7 to 189 s each on 4 vCPUs (AMD EPYC).", "search by a learned potential (OrbMol-v2) plus a model of solvation, 3 runs (2 to 9 atoms): 11 to 204 s each on 4 vCPUs (AMD EPYC)."]}